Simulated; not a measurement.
{"formula": "Gd2Mo4O15", "space_group": "P-1", "property": "altermagnetism and spin splitting", "method": {"name": "r²SCAN", "program": "dft", "known_error": "Its classing of a given order agreed with a second analysis for all 137 antiferromagnets in our tests, so it is as sure as the calculated order and structure."}, "notes": ["These values belong to the calculated collinear order, which may well not be the real one, and another order would have others.", "The remaining notes are on the crystal's structure and ground state.", "The gap in r²SCAN is typically 20 to 30% too narrow, by our tests.", "r²SCAN can choose the wrong magnetic order, or give one to a crystal that really has none."], "caution": "The crystal's structure or ground state is in some doubt; see the notes after the results.", "values": {"is_altermagnet": false, "largest_spin_moment_within_a_sphere_μB": 6.88}, "structure": {"cell": {"a": 9.343, "b": 10.925, "c": 11.472, "alpha": 104.43, "beta": 109.25, "gamma": 108.98}, "sites": [["Gd", "2i", 0.2142, 0.5561, 0.5895], ["Gd", "2i", 0.2355, 0.724, 0.1754], ["Gd", "2i", 0.3358, 0.1598, 0.7981], ["Mo", "2i", 0.0664, 0.3687, 0.2023], ["Mo", "2i", 0.0859, 0.8116, 0.4473], ["Mo", "2i", 0.0885, 0.032, 0.1818], ["Mo", "2i", 0.2666, 0.4823, 0.9188], ["Mo", "2i", 0.4153, 0.2772, 0.5187], ["Mo", "2i", 0.4768, 0.0654, 0.1338], ["O", "1a", 0, 0, 0], ["O", "2i", 0.03, 0.4348, 0.3419], ["O", "2i", 0.034, 0.6595, 0.4881], ["O", "2i", 0.0529, 0.4204, 0.8864], ["O", "2i", 0.0955, 0.0048, 0.8014], ["O", "2i", 0.1034, 0.1993, 0.666], ["O", "2i", 0.1085, 0.8784, 0.1671], ["O", "2i", 0.1199, 0.7133, 0.9491], ["O", "2i", 0.1486, 0.2453, 0.225], ["O", "2i", 0.189, 0.9656, 0.5939], ["O", "2i", 0.2196, 0.5101, 0.1984], ["O", "2i", 0.2273, 0.8081, 0.3775], ["O", "2i", 0.2453, 0.1179, 0.3807], ["O", "2i", 0.2896, 0.517, 0.7825], ["O", "2i", 0.3258, 0.1101, 0.1651], ["O", "2i", 0.3345, 0.3546, 0.9448], ["O", "2i", 0.3322, 0.7861, 0.7523], ["O", "2i", 0.3409, 0.4036, 0.5474], ["O", "2i", 0.3835, 0.6448, 0.0654], ["O", "2i", 0.4161, 0.0599, 0.9603], ["O", "2i", 0.4159, 0.6648, 0.5213], ["O", "2i", 0.4537, 0.9269, 0.1983], ["O", "2i", 0.4739, 0.2354, 0.6619]], "relaxed_in": "r²SCAN", "starting_structure": "a measured one from the Crystallography Open Database"}, "ground_state": {"method": "r²SCAN", "program": "dft", "energy_above_hull_meV_per_atom": 0, "magnetic_order": "antiferromagnetic", "kind_of_order_is_decided_in_this_method": false}, "notes_on_the_results": {"notes": ["In the calculated order, spins are opposed in all of the Gd1–Gd1 pairs at 3.45 Å and in all of the Gd2–Gd3 pairs at 3.67 Å. An element's sites are numbered as they come in the structure. The real crystal's pattern can be another.", "It isn't an altermagnet, since an inversion takes one spin's atoms to the other's, which makes the two spins' bands the same at every k-point. None of the orders that were searched is one.", "The remaining notes are on the crystal's structure and ground state.", "The magnetic order is undecided, since the lowest states are too close to rank with confidence."]}}